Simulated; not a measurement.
{"formula": "TaGa2", "space_group": "Cmcm", "property": "relaxed structure and formation energy", "method": {"name": "r²SCAN", "program": "dft", "known_error": "On alloys and other crystals with few anions or none in our tests, it missed measured formation enthalpies by 0.05 eV per atom and volumes by 1.5% on average. Its competing phases and elements may have used one too. Put on one zero, their energies agreed within 0.13 meV per atom in nine of ten, but about one magnetic run in fifty ended in another state."}, "notes": ["A learned potential took the relaxation's first steps, and DFT finished it. No distortion of lower symmetry was looked for, except any that an order of spins or orbitals brings, so the crystal may be unstable against one.", "The values with spin–orbit coupling rest on a further run, with no atom moved. All the others leave it out.", "The hull is built from a list of measured and predicted phases of these elements, in the same method. Most of those were relaxed by a learned potential and then loosely by DFT, which in a few left the potential's cell as it was.", "In our tests the cohesive energies of 22 transition metals missed by 0.4 eV per atom on average, and a compound carries its elements' errors in proportion.", "The states at the Fermi level are averaged over about 0.1 eV.", "A label such as Ga1 counts that element's sites, in the structure's order.", "The formation energy is relative to bcc Ta and α-Ga.", "Our list of phases has no other structure of this formula, so none was compared."], "structure": {"cell": {"a": 3.802, "b": 13.592, "c": 3.718}, "sites": [["Ta", "4c", 0, 0.0908, 0.25], ["Ga", "4c", 0, 0.4315, 0.25], ["Ga", "4c", 0, 0.7522, 0.25]], "relaxed_in": "r²SCAN", "before_relaxation": {"source": "a calculated one from the Alexandria database", "space_group": "Cmcm", "cell": {"a": 3.819, "b": 13.714, "c": 3.764}, "sites": [["Ta", "4c", 0, 0.0909, 0.25], ["Ga", "4c", 0, 0.4309, 0.25], ["Ga", "4c", 0, 0.7525, 0.25]]}}, "values": {"formation_energy_eV_per_atom": -0.231, "energy_above_hull_meV_per_atom": 23, "cohesive_energy_eV_per_atom": 4.78, "band_gap_eV": 0.0, "states_at_fermi_level_per_eV_per_atom": 0.32, "unenhanced_sommerfeld_coefficient_mJ_per_K2_per_mol_of_atoms": 0.74, "density_g_per_cm3": 11.08, "volume_Å3_per_atom": 16.01, "magnetic_order": "none", "formation_energy_with_spin_orbit_eV_per_atom": -0.232, "band_gap_with_spin_orbit_eV": 0.0, "states_at_fermi_level_with_spin_orbit_per_eV_per_atom": 0.32, "dimensions_of_bonding": 3, "is_polar": false, "nearest_neighbours_Å": {"Ga–Ga": 2.63, "Ta–Ga": 2.68}, "neighbours": {"Ta": "10 Ga at 2.68 to 2.90 Å and 2 Ta at 3.09 Å [cuboctahedron]", "Ga1": "6 Ga (2 at 2.63, 2 at 3.09 and 2 at 3.11 Å) and 6 Ta (4 at 2.68 and 2 at 2.88 Å) [cuboctahedron]", "Ga2": "8 Ga (4 at 2.66, 2 at 3.09 and 2 at 3.11 Å) and 4 Ta (2 at 2.83 and 2 at 2.90 Å) [distorted cuboctahedron]"}, "lowest_mixture_of_other_formulas": [{"formula": "Ta5Ga13", "space_group": "Cmmm", "share_of_atoms": 0.828, "formation_energy_eV_per_atom": -0.232, "structure_is_by_analogy": true}, {"formula": "Ta3Ga2", "space_group": "P4/mbm", "share_of_atoms": 0.172, "formation_energy_eV_per_atom": -0.364, "structure_is_from": "the Materials Project"}], "energy_above_that_mixture_meV_per_atom": 23}, "notes_on_the_results": {"notes": ["The relaxed crystal is itself among the listed phases, one from Alexandria.", "No lower state came from starting with parallel spins."]}, "run_times": {"relaxation_and_ground_state": ["The learned potential PET-MAD, first guess at the structure, which DFT may not use (6 atoms): 14 s on 4 vCPUs (AMD EPYC).", "r²SCAN single point, 5 runs (6 atoms): from 8 s (336 k-points, light settings) to 14 s (896 k-points) on 4 vCPUs (AMD EPYC), summing to 51 s.", "r²SCAN relaxation (6 atoms, 400 k-points, 7 steps): 17 s on 4 vCPUs (AMD EPYC).", "r²SCAN relaxation (6 atoms, 896 k-points, 5 steps): 13 s on 16 vCPUs (AMD EPYC).", "r²SCAN single point with band energies (6 atoms, 448 k-points, bands at 364 k-points): 8 s on 16 vCPUs (AMD EPYC).", "r²SCAN single point with density of states (6 atoms, 256 k-points, 2,048-point k-mesh for the density of states): 16 s on 4 vCPUs (AMD EPYC).", "r²SCAN+SOC single point with density of states (6 atoms, 256 k-points, 2,048-point k-mesh for the density of states): 20 s on 16 vCPUs (AMD EPYC).", "Together these used 17 vCPU-minutes."]}}